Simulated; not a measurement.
{"formula": "NH4BPO4F", "space_group": "P2_13", "property": "surface energy and band edges", "of": {"face": "(1 1 0)", "termination": "2 H (out of 3 H), with half a plane of N2O2 at 0.57 Å, H at 0.85 Å, H (out of 3 H) at 1.14 Å and H at 1.38 Å beneath it as cut"}, "method": {"name": "r²SCAN on a slab, with HSE06 for the band edges that are marked so", "program": "dft", "known_error": "In our tests on ten faces, ionisation energies were on average 0.4 eV off in HSE06 and 0.8 in r²SCAN, and up to 1.1 and 1.7 too low (MgO), and seven faces' affinities 0.3 and 0.4 eV off on average, and up to 0.9 and 1.2; the surface energy is untested."}, "notes": ["The cut parts groups that share a corner in the crystal, and leaves the bridging O on only one of them. Such a face may bond again in a way that wasn't found, and lie much lower.", "The band edges are the crystal's own, and leave out the face's states in the gap.", "The cut isn't flat, but goes round some atoms.", "The slab is bare and stoichiometric. A learned potential (PET-OMat) chose its cut and starting positions, from which r²SCAN relaxed it, with its middle held. A reconstruction may have been missed.", "The remaining notes are on the crystal's structure and ground state.", "The gap in r²SCAN is typically 20 to 30% too narrow, by our tests."], "caution": "Some of these results are doubtful; see the notes after them.", "structure": {"cell": {"a": 7.619}, "sites": [["N", "4a", 0.1187, 0.1187, 0.1187], ["H", "4a", 0.1959, 0.1959, 0.1959], ["H", "12b", -0.0104, 0.151, 0.1424], ["B", "4a", 0.3828, 0.3828, 0.3828], ["P", "4a", 0.8524, 0.8524, 0.8524], ["O", "4a", 0.7391, 0.7391, 0.7391], ["O", "12b", 0.0475, 0.7949, 0.8643], ["F", "4a", 0.4888, 0.4888, 0.4888]], "relaxed_in": "r²SCAN", "starting_structure": "a measured one from the Crystallography Open Database", "slab": {"atoms": 144, "thickness_A": 16.2, "surface_cell": {"a": 7.62, "b": 10.77, "gamma": 90.0}}}, "values": {"surface_energy_J_per_m2": 0.48, "ionisation_energy_eV": 7.55, "electron_affinity_eV": 0.94, "ionisation_energy_hse06_eV": 8.43, "electron_affinity_hse06_eV": 0.61, "gap_at_face_eV": 6.04, "filled_surface_states_above_valence_top_eV": 0.58, "tensile_surface_stress_averaged_over_directions_N_per_m": -0.1, "outer_atoms_move_out_from_slab_middle_A": {"H": {"least": -0.14, "greatest": 0.85}}}, "ground_state": {"method": "r²SCAN", "program": "dft", "energy_above_hull_meV_per_atom": 0, "magnetic_order": "none"}, "notes_on_the_results": {"notes": ["Relaxing forms new H–O bonds of 1.04 Å.", "It moves H atoms by up to 2.6 Å, so the values are of a face that has rearranged, and may no longer end as it was cut.", "The gap at the face isn't converged with thickness: a thinner slab's is at most 5.22 eV.", "The gap is wider than any in our tests, so the band edges may be off by more than in those.", "The cut breaks 2.4 B–O (1.46 Å) bonds per nm², besides 7.3 H···O (2.07 Å) hydrogen bonds, for the two new faces together.", "Another cut of this face gives 0.54 J/m²."]}, "run_times": {"this_property": ["The learned potential PET-OMat, first guess at the structure, which DFT may not use (48 atoms): 14 s on 4 vCPUs (AMD EPYC).", "The learned potential PET-OMat, screening and relaxations of candidate slabs, 4 runs: from 6.9 min (at most 128 atoms, 1 face) to 18 min (at most 200 atoms, 4 faces) on 16 vCPUs, summing to 40 min.", "r²SCAN relaxation in a fixed cell, 7 runs (cell with vacuum): from 32 s (96 atoms, 6 k-points, 9 steps) to 1.8 min (144 atoms, 6 k-points, 20 steps) on 16 vCPUs (AMD EPYC), summing to 8.0 min.", "r²SCAN single point, 10 runs (cell with vacuum): from 14 s (96 atoms, 9 k-points) to 75 s (240 atoms, 6 k-points) on 16 vCPUs, summing to 5.5 min.", "r²SCAN single point, 3 runs (48 atoms): from 22 s (36 k-points) to 34 s (48 k-points) on 4 vCPUs (AMD EPYC), summing to 79 s.", "r²SCAN single point with band energies, 3 runs (6 k-points, bands at 14 k-points, cell with vacuum): from 74 s (144 atoms) to 3.8 min (240 atoms) on 16 vCPUs, summing to 7.2 min.", "r²SCAN single point with band energies (48 atoms, 3×3×3 k-mesh, bands at 1 k-point): 13 s on 4 vCPUs (AMD EPYC).", "HSE06 single point with band energies (48 atoms, 3×3×3 k-mesh, bands at 2 k-points): 24 s on 16 vCPUs (AMD EPYC).", "HSE06 single point, 3 runs (cell with vacuum): from 85 s (144 atoms, 2 k-points) to 93 s (96 atoms, 4 k-points) on 16 vCPUs (AMD EPYC), summing to 4.4 min.", "Together these used 18 vCPU-hours.", "These runs were for 4 cuts of its faces together."]}}